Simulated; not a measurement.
{"formula": "SrMg2NiF8", "space_group": "Cmmm", "property": "refractive index and optical absorption", "method": {"name": "r²SCAN+U by independent particles, moved to HSE06's gap, without excitons, local fields, phonons or spin–orbit coupling", "program": "dft", "known_error": "We have no test on magnets, and in our tests on 54 other crystals with direct gaps over 1.2 eV, it missed the refractive index measured below the gap by 3% on average."}, "notes": ["In a magnet one shift for all transitions is crude, and those within an ion's own shell, which colour many such crystals, are missing.", "The onsets share the error of HSE06's gap. In our tests on 44 magnetic insulators of 3d metals, HSE06 missed the measured gap, mostly an edge of absorption, by 0.7 eV on average, and was usually too wide.", "The remaining notes are on the crystal's structure and ground state.", "In our tests on five chlorides and bromides, the gap in r²SCAN with a U was up to 1.5 eV too narrow. We have tested no fluoride, whose gap may be several eV too narrow.", "r²SCAN+U can choose the wrong magnetic order, or give one to a crystal that really has none."], "caution": "Some of these results are doubtful; see the notes after them.", "values": {"refractive_index_at_long_wavelengths": 1.43, "electronic_permittivity": 2.06, "refractive_index_at_589_nm": 1.44, "refractive_index_at_589_nm_by_polarisation": {"along a": 1.44, "along b": 1.44, "along c": 1.45}, "birefringence_at_long_wavelengths": 0.016, "birefringence_at_589_nm": 0.017, "abbe_number": 95, "onset_of_direct_absorption_at_1_per_μm_eV": 6.98, "onset_above_band_gap_eV": 0.48, "onset_of_direct_absorption_at_10_per_μm_eV": 8.32, "direct_absorption_at_589_nm_per_μm": 0, "efficiency_of_an_ideal_solar_cell_0.5_μm_thick_by_direct_absorption_percent": 0.0}, "structure": {"cell": {"a": 6.789, "b": 7, "c": 6.477}, "sites": [["Sr", "2a", 0, 0, 0], ["Mg", "4l", 0, 0.5, 0.2648], ["Ni", "2d", 0, 0, 0.5], ["F", "4i", 0, 0.3327, 0], ["F", "4j", 0, 0.3014, 0.5], ["F", "8o", 0.2129, 0, 0.2864]], "relaxed_in": "r²SCAN+U (U = 2.4 eV on Ni)", "starting_structure": "a calculated one from the Alexandria database"}, "ground_state": {"method": "r²SCAN+U", "program": "dft", "energy_above_hull_meV_per_atom": 94, "magnetic_order": "antiferromagnetic", "kind_of_order_is_decided_in_this_method": false}, "notes_on_the_results": {"notes": ["Every transition is moved up by 1.14 eV, which makes the least direct gap 6.50 eV, as in HSE06. That is also its band gap.", "The transition across r²SCAN+U's least direct gap is forbidden or nearly so: its Kane energy 2|p|²/m is under 0.01 eV. No transition at that point up to 3.0 eV higher has a mean Kane energy of 1 eV.", "Direct absorption that is under 1 per μm, but can still matter in a thick piece, begins at the least direct gap of 6.50 eV.", "Some polarisation reaches 1 per μm at 6.96 eV, but from 7.43 to 7.78 eV none does, and only at 8.08 eV do they all. By axis, it is first reached at 8.08 eV along a, 6.96 eV along b and 7.78 eV along c. In between, the strongest absorption falls back to 0.21 per μm, at 7.14 eV.", "Up to 13 eV, the mean ε₂, smoothed by 0.1 eV, has peaks of 0.50 at 8.4 eV and 1.4 at 12.7 eV.", "A weaker band lies below the main absorption, and the onset at 1 per μm may be either's.", "The remaining notes are on the crystal's structure and ground state.", "The magnetic order is undecided, since the lowest states are too close to rank with confidence.", "The gap depends on the order: in r²SCAN+U and on the same k-points, another state, with a net moment of 2.0 μB per formula unit, has a gap that is 0.14 eV narrower."]}, "run_times": {"this_property": ["HSE06 single point (24 atoms, 16 k-points, spin-polarised): 33 s on 16 vCPUs (AMD EPYC).", "r²SCAN+U single point with independent-particle optics (24 atoms, 128 k-points, 192 bands, k·p interpolation between the k-points, spin-polarised): 1.7 min on 16 vCPUs (AMD EPYC).", "r²SCAN+U single point with independent-particle optics (24 atoms, 128 k-points, 1 k-point for the optics, 64 empty bands, spin-polarised): 64 s on 16 vCPUs (AMD EPYC).", "Together these used 53 vCPU-minutes."]}}